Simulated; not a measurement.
{"formula": "C12H19NO4", "space_group": "P2_1", "property": "spin–orbit splittings at the band edges", "method": {"name": "r²SCAN with spin–orbit coupling", "program": "dft", "known_error": "In our tests on 11 semiconductors with no atom heavier than tellurium, r²SCAN's split-off energies were typically 5% under the measured ones (in Carrier and Wei, arXiv:cond-mat/0403409), while its gaps are usually too narrow, and its spin splittings have had only one test against measurement (Sakano et al., arXiv:1205.3005)."}, "notes": ["The bands, and so the gap, were made self-consistent with spin–orbit coupling, with no atom moved.", "The remaining notes are on the crystal's structure and ground state.", "In a crystal of molecules, the gap in r²SCAN+rVV10 was typically 35 to 45% narrower than by G₀W₀ in our tests."], "structure": {"cell": {"a": 9.327, "b": 5.974, "c": 10.759, "beta": 101.36}, "sites": [["C", "2a", -0.0008, 0, 0.2716], ["C", "2a", 0.0679, 0.657, 0.6454], ["C", "2a", 0.1674, 0.0459, 0.9164], ["C", "2a", 0.2717, 0.4529, 0.1914], ["C", "2a", 0.2995, 0.3109, 0.0794], ["C", "2a", 0.3081, 0.093, 0.5731], ["C", "2a", 0.373, 0.8838, 0.5692], ["C", "2a", 0.3839, 0.4361, 0.9944], ["C", "2a", 0.3828, 0.2604, 0.6493], ["C", "2a", 0.4162, 0.5073, 0.2779], ["C", "2a", 0.4798, 0.7178, 0.2769], ["C", "2a", 0.4902, 0.3413, 0.3564], ["H", "2a", 0.0076, 0.8157, 0.6404], ["H", "2a", 0.0602, 0.6915, 0.4631], ["H", "2a", 0.058, 0.0051, 0.8658], ["H", "2a", 0.0905, 0.1768, 0.0668], ["H", "2a", 0.1009, 0.3662, 0.9524], ["H", "2a", 0.1796, 0.6945, 0.6966], ["H", "2a", 0.149, 0.7148, 0.2078], ["H", "2a", 0.2135, 0.9015, 0.972], ["H", "2a", 0.2003, 0.1253, 0.5169], ["H", "2a", 0.2069, 0.3503, 0.2454], ["H", "2a", 0.2338, 0.0957, 0.8484], ["H", "2a", 0.3259, 0.5882, 0.9578], ["H", "2a", 0.3168, 0.7541, 0.5077], ["H", "2a", 0.3337, 0.4249, 0.6498], ["H", "2a", 0.3587, 0.1601, 0.1177], ["H", "2a", 0.4004, 0.3341, 0.9146], ["H", "2a", 0.42, 0.8472, 0.2178], ["H", "2a", 0.4398, 0.1784, 0.361], ["H", "2a", 0.4912, 0.4816, 0.0489], ["O", "2a", 0.0195, 0.5574, 0.8445], ["O", "2a", 0.066, 0.5688, 0.5246], ["O", "2a", 0.068, 0.8292, 0.3173], ["O", "2a", 0.1913, 0.6421, 0.1399], ["N", "2a", 0.1557, 0.2329, 0.0047]], "relaxed_in": "r²SCAN+rVV10", "starting_structure": "a measured one from the Crystallography Open Database"}, "values": {"r²SCAN_gap_without_the_coupling_eV": 4.63, "r²SCAN_gap_with_the_coupling_eV": 4.63, "valence_top_at": "Γ", "conduction_bottom_at": "Γ", "valence_spin_splitting_meV": 0, "valence_spin_splitting_coefficient_α_eV_Å": "under 0.05", "conduction_spin_splitting_meV": 0, "conduction_spin_splitting_coefficient_α_eV_Å": "under 0.05"}, "ground_state": {"method": "r²SCAN+rVV10", "program": "dft", "energy_above_hull_meV_per_atom": 135, "magnetic_order": "none"}, "notes_on_the_results": {"notes": ["Without the coupling, neither edge is a threefold level that lies clear of the other bands, so no split-off energy is given.", "Spins at the valence edge: the band's two branches lie within 1 meV of each other. Near Γ they have no splitting that is linear in k, or one with a coefficient under 0.05 eV Å.", "Spins at the conduction edge: the band's two branches lie within 1 meV of each other. Near Γ they have no splitting that is linear in k, or one with a coefficient under 0.05 eV Å."]}, "run_times": {"this_property": ["r²SCAN single point, 2 runs (72 atoms): 7 s (18 k-points) and 33 s (72 k-points) on 16 vCPUs.", "r²SCAN single point with band energies, 2 runs (72 atoms, 18 k-points): 18 s (bands at 5 k-points) and 28 s (bands at 55 k-points) on 16 vCPUs.", "r²SCAN+SOC single point with band energies (72 atoms, 18 k-points, with a search for the band edges over many further k-points): 3.0 min on 16 vCPUs (Intel Xeon).", "Together these used 70 vCPU-minutes."]}}